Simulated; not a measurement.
{"material": "amorphous Al₂SiO₅", "defect": "interstitial Ag", "method": "These results are calculated by density functional theory, in the hybrid HSE06 unless a key names another functional. The film is modelled by 6 periodic cells, with no surface, which were chosen from 8 for a low energy, a wide gap and few dangling bonds. First the learned potential PET-MAD-S 1.6 quenched them from the melt at about 70 K/ps, with springs to keep hot anions from pairing. r²SCAN then aged each by keeping whichever of over 100 local disturbances lowered it, and r²SCAN+rVV10 relaxed it to zero stress. Plain r²SCAN then relaxed its atoms once more. Each site is a random hollow of a cell. The film only relaxes about the defect, and isn't melted or annealed with it, so an impurity that was there during growth may be bonded otherwise. The search can move the defect by a bond or more, and to another place at each charge. Our plane-wave PAW DFT code relaxed each charge at fixed volume and spin, first in r²SCAN (500 eV) from distorted starts and from the neighbouring charges' structures, and then in HSE06 (450 eV) from the best of those, at the k-point (¼, ¼, ¼), with Γ too for the band edges. Spin–orbit coupling and zero-point motion are left out. Charged cells have Kumagai and Oba's correction, and vertical levels that of Gake et al., both in our own code, with the film's dielectric constants from perturbation theory in r²SCAN, at Γ in one to three of its cells.", "known_error": "In our tests, mostly on vacancies, H and main-group guests in oxides and nitrides, a site's thermodynamic level in HSE06 moved by 0.05 eV in VASP at the same structures (root mean square), by 0.2 in a cell four times as large, and by 0.2 with 60% more starts, which moved a mean of six sites by 0.1. Most hardly moved, and a few by 1 eV or more. Those starts moved HSE06's vertical levels by 0.4 eV, and formation energies in both HSE06 and r²SCAN by 0.2, apart from two sites in Si₃N₄. Where we compared them, HSE06's gaps of such cells lay from about 1.5 eV under measured ones (SiO₂ and AlN) to about 1 over (Nb₂O₅), so whether a level near an edge is in a real film's gap isn't settled.", "check_against_measurements": "In HSE06, eleven vertical levels in amorphous oxides were 0.9 eV from measured absorption, photoemission and detrapping energies (root mean square), which misses our bar of 0.6, though an absorption also has the attraction that these leave out. The error in a change was 1.2 eV, against 2.1 for predicting none. HSE06's thermodynamic levels in two silicate glasses failed against redox potentials in melts: under 80% of pairs were in order, and changes were worse than predicting none. A melt compensates each charge and these cells don't, and the errors follow the defect's charge, by about 1 eV for each unit.", "warnings": ["Some of these results are doubtful; see the notes after them."], "definitions": "A level is the Fermi level at which two relaxed charges are equal in energy, whatever barrier lies between them. A vertical level keeps the atoms of its first charge, and has no attraction between electron and hole. Each method's edges are its own highest filled and lowest empty levels of the same cell with nothing added. They can be tail states, and they and the film's own traps can lie on the miscoordinated atoms that a fast quench leaves. U is the level at which a charge gains an electron less that at which it loses one. It is given only at sites where every carrier is on or beside the defect, and the spin on the Ag changes in both steps with no bond between anions made or broken, so its mean needn't be the difference of the mean levels. A carrier counts as spread if under about half of it lies in a sphere of 15 atoms' volume. So small a cell can't hold a shallow, hydrogen-like state. A state with no unpaired electron is spin-restricted. Each method has its own state of each charge, which is the lowest that it found, except that one with a spread carrier has to be 0.7 eV lower to count, and one with a carrier trapped elsewhere 0.5 eV. Charges that weren't tried can be lower, as the film itself can trap further carriers. A bond is any contact within 0.45 Å of the covalent radii's sum that no third atom bridges at over 80°. Formation energies have the Fermi level at the method's own valence edge, and exchange atoms with fcc Ag. They leave out what the glass itself gained, where undoing the defect shows a gain. If the Ag held all the change, its formal valence would be the charge. An atom's spin or share is that in its Voronoi cell.", "charges_tried": ["+2", "+1", "0", "−1"], "charges_left_out_as_too_large_for_the_cell": ["+3"], "site": "1 of 6", "place_angstrom": [5.8, 8.77, 1.75], "the_host_cells_atoms_by_number_of_bonds_in_r2scan": {"Al": {"4": 12, "5": 13, "6": 3}, "O": {"2": 24, "3": 45, "4": 1}, "Si": {"4": 14}}, "structure_before_relaxing_made_from_the_r2scan_host": {"lattice_angstrom": [[10.888, -0.079, 0.118], [-0.082, 11.377, -0.015], [0.118, -0.008, 10.495]], "positions_angstrom": {"Al1": [5.5, 3.49, 6.56], "Al2": [3.25, 6.73, 4.83], "Al3": [6.66, 0.63, 7.4], "Al4": [4.6, 1.28, 4.13], "Al5": [5.58, 9.27, 8.54], "Al6": [2.95, 8.2, 7.09], "Al7": [7.07, 10.8, 4.66], "Al8": [3.41, 3.93, 8.96], "Al9": [7.32, 7.3, 9.79], "Al10": [5.55, 6.61, 2.05], "Al11": [2.22, 10.09, 4.27], "Al12": [3.29, 8.35, 0.02], "Al13": [9.61, 1.82, 4.29], "Al14": [3.8, 2.05, 1.01], "Al15": [4.62, 9.95, 5.51], "Al16": [9.02, 7.96, 2.28], "Al17": [9.33, 3.24, 0.22], "Al18": [4.74, 3.98, 3.48], "Al19": [0.73, 3.46, 8.5], "Al20": [0.29, 7.69, 0.63], "Al21": [0.45, 5.85, 3.08], "Al22": [9.62, 0.6, 8.81], "Al23": [5.57, 4.76, 10.39], "Al24": [9.42, -0.14, 6.18], "Al25": [1.47, 1.46, 10.24], "Al26": [2.8, 3.67, 5.83], "Al27": [2.96, 6.21, 1.85], "Al28": [4.69, -0.07, 9.98], "O29": [5.91, 11.35, 5.91], "O30": [1.87, 6.25, 0.49], "O31": [9.1, 10.78, 9.96], "O32": [1.72, 8.86, 0.59], "O33": [4.51, 9.3, 7.14], "O34": [0.99, 4.33, 2.47], "O35": [4.35, 5.15, 2.04], "O36": [3.22, 8.73, 5.03], "O37": [10.42, 9.11, 1.55], "O38": [6.43, 4.31, 2.99], "O39": [10.54, 5.6, 7.31], "O40": [1.7, 6.98, 6.1], "O41": [3.65, 11.17, 4.59], "O42": [5.31, 0.79, 0.88], "O43": [8.51, 4.02, 7.63], "O44": [0.67, 11.32, 0.34], "O45": [1.83, 0.62, 6.98], "O46": [5.75, 11.18, 8.64], "O47": [1.2, 3.31, 6.74], "O48": [8.55, 3.14, 4.03], "O49": [3.86, 3.46, 7.25], "O50": [7.46, 1.96, 1.91], "O51": [10.23, 4.3, 9.44], "O52": [8.65, 0.37, 4.58], "O53": [5.95, 7.41, 8.39], "O54": [0.13, 1.73, 8.78], "O55": [10.65, 5.82, 4.75], "O56": [7.1, 9.13, 9.48], "O57": [8.29, 8.26, 0.65], "O58": [6.04, 5.1, 6.8], "O59": [0.31, 7.16, 9.46], "O60": [4.07, 7.54, 1.37], "O61": [4.59, 5.35, 8.96], "O62": [3.29, 0.87, 10.16], "O63": [10.76, 2.5, 0.82], "O64": [1.71, 10.34, 2.67], "O65": [2.11, 6.65, 3.3], "O66": [5.18, 2.76, 5.01], "O67": [10.33, 6.69, 2.04], "O68": [6.23, 6.29, 0.43], "O69": [0.82, 10.29, 5.3], "O70": [8.49, 6.39, 8.93], "O71": [5.0, 6.9, 3.96], "O72": [6.0, 9.29, 4.45], "O73": [4.32, 2.37, 2.73], "O74": [2.09, 2.12, 1.46], "O75": [2.94, 7.51, 8.95], "O76": [10.37, 10.71, 7.55], "O77": [4.47, 9.56, 9.96], "O78": [8.22, 9.8, 5.94], "O79": [1.95, 5.09, 8.53], "O80": [2.09, 2.92, 9.43], "O81": [8.64, 4.15, 1.52], "O82": [7.24, 10.61, 1.37], "O83": [10.53, 1.4, 5.81], "O84": [4.4, 3.42, 10.45], "O85": [9.08, 8.65, 3.85], "O86": [10.01, 7.87, 6.25], "O87": [4.07, 6.78, 6.61], "O88": [3.51, 4.82, 4.71], "O89": [7.44, 7.35, 5.41], "O90": [6.46, 2.4, 7.64], "O91": [2.37, 2.19, 4.96], "O92": [6.1, 0.36, 3.41], "O93": [8.39, 0.65, 7.43], "O94": [6.95, 4.0, 9.73], "O95": [1.82, 9.41, 7.62], "O96": [7.05, 7.41, 2.75], "O97": [10.97, 1.81, 3.29], "O98": [8.54, 2.11, 9.55], "Si99": [5.19, 6.17, 7.63], "Si100": [6.59, 0.62, 1.87], "Si101": [9.37, 5.23, 8.34], "Si102": [0.11, 6.65, 5.99], "Si103": [1.21, 1.78, 6.04], "Si104": [7.61, 3.11, 8.62], "Si105": [8.76, 8.36, 5.39], "Si106": [0.76, 2.8, 2.06], "Si107": [6.39, 7.7, 4.22], "Si108": [1.0, 10.53, 6.9], "Si109": [7.76, 3.45, 2.67], "Si110": [1.74, 6.44, 9.34], "Si111": [7.97, 9.81, 0.13], "Si112": [0.88, 10.13, 1.33], "Ag113": [5.8, 8.77, 1.75]}}, "gap_in_hse06_ev": 5.77, "gap_in_r2scan_ev": 4.63, "levels": [{"charges": "+2/+1", "above_valence_edge_in_hse06_ev": 0.32, "below_conduction_edge_in_hse06_ev": 5.45, "above_valence_edge_in_r2scan_ev": -0.39, "notes_on_hse06": ["Here a carrier lies mainly on the film's atoms beyond the defect's first neighbours at charge +2, in a trap that the film has anyway or that the defect made."]}, {"charges": "+1/0", "above_valence_edge_in_hse06_ev": 4.47, "below_conduction_edge_in_hse06_ev": 1.3, "above_valence_edge_in_r2scan_ev": 3.53}, {"charges": "0/−1", "above_valence_edge_in_hse06_ev": 4.32, "below_conduction_edge_in_hse06_ev": 1.45, "above_valence_edge_in_r2scan_ev": 3.42}, {"charges": "+1/−1", "above_valence_edge_in_hse06_ev": 4.4, "below_conduction_edge_in_hse06_ev": 1.38, "above_valence_edge_in_r2scan_ev": 3.47}], "vertical_levels": [{"from_charge": "0", "to_charge": "+1", "above_valence_edge_in_hse06_ev": 2.9, "below_conduction_edge_in_hse06_ev": 2.87}, {"from_charge": "0", "to_charge": "−1", "above_valence_edge_in_hse06_ev": 5.71, "below_conduction_edge_in_hse06_ev": 0.07}, {"from_charge": "−1", "to_charge": "0", "above_valence_edge_in_hse06_ev": 2.28, "below_conduction_edge_in_hse06_ev": 3.49}], "u_by_charge_in_hse06_ev": {"0": -0.14}, "states_in_hse06": [{"charge": "+2", "unpaired_electrons": 1, "carriers": "some trapped elsewhere in the film", "lowest_of_the_charges_tried_at_fermi_levels": "below 0.32 eV", "formation_energy_in_r2scan_ev": -0.06, "correction_included_in_hse06_ev": 1.46, "bonds_of_the_added_Ag": "O at 2.19, O at 2.54, Al at 3.01 Å", "atoms_with_most_spin": [{"atom": "O54", "spin": 0.81, "from_the_added_atom_angstrom": 7.6, "bonds": "Al at 1.80, Al at 1.92 Å"}, {"atom": "O98", "spin": 0.13, "from_the_added_atom_angstrom": 6.5, "bonds": "Si at 1.67, Al at 1.87, Al at 2.01 Å"}], "unpaired_electrons_tried_in_either_method": [1], "starts": {"HSE06": 3, "r²SCAN": 14}, "largest_force_ev_per_angstrom": 0.017, "relaxed_positions_of_atoms_that_moved_over_0.15_angstrom": {"Al10": [5.96, 6.05, 2.29], "Al19": [0.72, 3.6, 8.41], "Al20": [0.12, 7.82, 0.57], "Al22": [9.5, 0.49, 8.75], "Al25": [1.65, 1.5, 10.44], "Al27": [3.11, 6.33, 1.87], "O30": [2.05, 6.18, 0.5], "O32": [1.59, 8.89, 0.49], "O45": [1.69, 0.72, 7.1], "O54": [-0.21, 1.92, 8.48], "O56": [7.0, 9.09, 9.62], "O60": [4.02, 7.73, 1.32], "O62": [3.36, 0.89, 10.32], "O71": [5.13, 6.78, 3.99], "O80": [2.01, 2.72, 9.22], "O96": [7.24, 7.23, 2.87], "Ag113": [4.52, 9.57, 2.4]}}, {"charge": "+1", "unpaired_electrons": 0, "carriers": "on or beside the defect", "lowest_of_the_charges_tried_at_fermi_levels": "above 0.32 eV and below 4.40 eV", "formation_energy_in_r2scan_ev": -0.45, "correction_included_in_hse06_ev": 0.46, "bonds_of_the_added_Ag": "O at 2.21, O at 2.50, O at 2.52 Å", "unpaired_electrons_tried_in_either_method": [0, 2], "starts": {"HSE06": 2, "r²SCAN": 12}, "largest_force_ev_per_angstrom": 0.031, "relaxed_positions_of_atoms_that_moved_over_0.15_angstrom": {"Al4": [4.01, 1.5, 4.31], "Al10": [5.94, 6.07, 2.28], "Al27": [3.09, 6.37, 1.85], "O31": [9.19, 10.68, 9.88], "O60": [4.04, 7.74, 1.32], "O71": [5.13, 6.76, 4.01], "O82": [7.25, 10.68, 1.19], "O92": [6.16, 0.07, 3.31], "O96": [7.23, 7.22, 2.86], "Si107": [6.49, 7.61, 4.29], "Ag113": [4.73, 9.56, 2.36]}}, {"charge": "0", "unpaired_electrons": 1, "carriers": "on or beside the defect", "formation_energy_in_r2scan_ev": 3.08, "bonds_of_the_added_Ag": "Al at 2.96 Å", "atoms_with_most_spin": [{"atom": "Ag113", "spin": 0.48}], "unpaired_electrons_tried_in_either_method": [1], "starts": {"HSE06": 2, "r²SCAN": 14}, "largest_force_ev_per_angstrom": 0.036, "relaxed_positions_of_atoms_that_moved_over_0.15_angstrom": {"O34": [1.1, 4.43, 2.39], "O42": [5.42, 0.91, 0.8], "O97": [10.98, 1.99, 3.33], "Ag113": [4.31, 9.8, 2.26]}}, {"charge": "−1", "unpaired_electrons": 0, "carriers": "on or beside the defect", "lowest_of_the_charges_tried_at_fermi_levels": "above 4.40 eV", "formation_energy_in_r2scan_ev": 6.5, "correction_included_in_hse06_ev": -0.04, "bonds_of_the_added_Ag": "O at 2.35, Al at 2.36, O at 2.49, Al at 2.99 Å", "other_minima": [{"uncorrected_energy_over_this_in_hse06_ev": 0.22, "unpaired_electrons": 0}], "unpaired_electrons_tried_in_either_method": [0], "starts": {"HSE06": 2, "r²SCAN": 12}, "largest_force_ev_per_angstrom": 0.038, "relaxed_positions_of_atoms_that_moved_over_0.15_angstrom": {"Al4": [3.94, 1.56, 4.35], "Al12": [3.53, 8.96, 0.86], "Al26": [2.75, 3.81, 5.93], "Al28": [4.78, -0.12, 10.14], "O31": [9.15, 10.69, 9.86], "O32": [1.76, 8.86, 0.78], "O37": [10.35, 9.07, 1.42], "O41": [3.55, 11.23, 4.69], "O42": [5.49, 1.05, 0.81], "O50": [7.68, 1.98, 1.92], "O64": [1.31, 10.44, 2.8], "O73": [4.16, 2.39, 2.8], "O75": [2.93, 7.41, 8.76], "O79": [1.88, 5.02, 8.66], "O82": [7.29, 10.68, 1.2], "O92": [6.3, 0.3, 3.33], "Si100": [6.73, 0.68, 1.82], "Ag113": [4.41, 10.42, 2.49]}}], "notes_on_the_results": {"warnings": ["HSE06 often shares a hole between two O in silica, as at five of our six sites of Al there, where spin resonance finds it on one."]}}